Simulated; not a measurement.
{"formula": "Li3P7", "space_group": "P2_12_12_1", "property": "doping limits", "method": {"name": "r²SCAN supercells of the charged native defects, at one k-point, corrected for their size, and set against HSE06's band edges", "program": "VASP 6.6.1, with our DFT code for the band edges and the permittivity, and pydefect 0.10.1 for the correction", "known_error": "Where two crystals' limits differed by 0.75 eV or more, the one with the lower value had reached the higher measured carrier density in 26 of 26 p-type pairs, mostly against three oxides, and 36 of 47 n-type ones, and in wide gaps the limits can be too hopeful by 0.7 eV or more."}, "notes": ["A limit is the Fermi level at which the first of these native defects costs nothing, and says nothing of whether a dopant dissolves or is shallow.", "The remaining notes are on the crystal's structure and ground state.", "The gap in r²SCAN is typically 20 to 30% too narrow, by our tests."], "values": {"host_band_gap_eV": 2.54, "p_type_limit_above_valence_band_eV": 0.33, "n_type_limit_below_conduction_band_eV": 1.01, "growth_for_these_limits": "the only one that competing phases leave"}, "structure": {"cell": {"a": 7.625, "b": 9.831, "c": 10.536}, "sites": [["Li", "4a", 0.0703, 0.0255, 0.0147], ["Li", "4a", 0.0977, 0.801, 0.8093], ["Li", "4a", 0.1508, 0.6929, 0.3161], ["P", "4a", 0.0334, 0.9298, 0.2343], ["P", "4a", 0.0339, 0.9436, 0.566], ["P", "4a", 0.0945, 0.6334, 0.0048], ["P", "4a", 0.1265, 0.2816, 0.0046], ["P", "4a", 0.1366, 0.0483, 0.3882], ["P", "4a", 0.1841, 0.4287, 0.6178], ["P", "4a", 0.218, 0.3747, 0.1805]], "relaxed_in": "r²SCAN", "starting_structure": "a calculated one from the Materials Project"}, "ground_state": {"method": "r²SCAN", "program": "our DFT code", "energy_above_hull_meV_per_atom": 3, "magnetic_order": "none"}, "notes_on_the_results": {"notes": ["The limits are from vacancies of Li and P; the vacancy of a whole P₇ group; interstitial Li and P; the antisites Li on P and P on Li. Of the sites of P, only three were calculated. Net charges are in brackets, with any spin. The elements' usual charges are no guide here, so each is taken with its electrons paired at growing charges of both signs, up to one that is too great for it, and beyond 4 only as far as its ions' full charges lead. One that involves only Li keeps its usual charge, though. Unpaired electrons are tried where one of those states has a level for them. A listed state needn't be the defect's stable one anywhere in the gap, and at a high charge may include carriers that the host traps beside it. A defect that rebuilds its bonds in a way that wasn't calculated may cost less, which would make a limit too hopeful. No group was calculated as an interstitial. The supercell has 80 atoms, and its images lie 12.4 Å apart. There, at one mean-value k-point, away from Γ, VASP relaxed 119 defect structures with PBEsol, and then, with r²SCAN, each defect's best at each charge that it held. A relaxation stops, often at its first step in the second functional, once it is predicted to gain under 4 meV more in the first or 8 meV in the second, and that gain is counted. One that runs out of steps may have up to 50 meV left. The size correction (after Kumagai and Oba) uses a static permittivity of 9.1 to 10.4 by axis.", "Aligned by the mean electrostatic potential, HSE06's valence-band top lies 0.27 eV below r²SCAN's, and its conduction-band bottom 0.18 eV above r²SCAN's, whose gap is 2.08 eV with the supercell's settings. The chemical potentials are bounded by the crystal's competing phases, calculated in our DFT code with r²SCAN at 0 K. Any lower form of its own formula is ignored. These energies put the crystal 3 meV per atom above its competing phases of other formulas, which is within the functional's error, so it is taken as level with them, which narrows the chemical potentials' range or fixes them.", "p-type limit: 0.33 eV, counted from the valence-band top into the gap. With the Fermi level there, interstitial Li (+) costs nothing. This is with chemical potentials, counted from the elements at 0 K, of −1.26 eV for Li and −0.08 eV for P, in equilibrium with solid LiP₂ (structure by analogy) and solid Li₃P₁₁ from OQMD. The limit depends on how stable solid LiP₂ and solid Li₃P₁₁ really are, for which only a predicted structure was used.", "In that growth, with the Fermi level at the valence-band top, the formation energies, in the order in which the donors would pin it, are −0.33 eV for interstitial Li (+), −0.28 eV for P on Li (2+), 0.27 eV for interstitial P (3+), 0.33 eV for the P₇ vacancy (3+), 0.36 eV for interstitial P (2+, spin 1/2), 0.53 eV for Li on P (2+), 1.09 eV for P on Li (4+), 1.10 eV for the P vacancy (3+), 0.39 eV for interstitial P (+), 1.00 eV for the P vacancy (2+, spin 1/2), 0.62 eV for P on Li (+, spin 1/2), 0.79 eV for the P vacancy (+), 1.72 eV for the P₇ vacancy (2+, spin 1/2), 1.23 eV for Li on P (+, spin 1/2) and 2.85 eV for the P₇ vacancy (+). Where a defect costs more at a greater charge, by these energies it never takes that charge with the Fermi level in the gap. For Li on P (4+) there is only a rough estimate from PBEsol, by which it would pin the Fermi level later. Interstitial Li (+) has 7 P at 2.49 to 2.89 Å and 2 Li at 2.58 to 2.74 Å.", "n-type limit: 1.01 eV, counted from the conduction-band bottom into the gap. With the Fermi level there, the Li vacancy (−) costs nothing. This is in the same growth. The limit depends on how stable solid LiP₂ and solid Li₃P₁₁ really are, for which only a predicted structure was used.", "In that growth, with the Fermi level at the conduction-band bottom, the formation energies, in the order in which the acceptors would pin it, are −1.01 eV for the Li vacancy (−), −0.85 eV for P on Li (2−), −0.47 eV for P on Li (3−, spin 1/2), −0.39 eV for the P vacancy (3−), −0.23 eV for P on Li (4−), −0.07 eV for interstitial P (2−, spin 1/2), −0.01 eV for the P vacancy (2−, spin 1/2), 0.00 eV for the P vacancy (−), 0.35 eV for Li on P (4−), 0.39 eV for interstitial P (3−), 0.17 eV for P on Li (−, spin 1/2), 0.53 eV for Li on P (3−, spin 1/2), 0.39 eV for Li on P (2−), 0.47 eV for interstitial P (−) and 1.28 eV for Li on P (−, spin 1/2). Where a defect costs more at a greater charge, by these energies it never takes that charge with the Fermi level in the gap. For the P₇ vacancy (−), the P₇ vacancy (3−), a lower form of interstitial P (3−) and a lower form of P on Li (4−) there is only a rough estimate from PBEsol, by which each would pin the Fermi level later. Around the Li vacancy (−), its 5 nearest P (at first 2.60 to 2.96 Å away) move by under 0.05 Å on average, and its nearest Li (at first 3.10 Å away) moves about 0.2 Å inwards.", "HSE06 often falls short in a gap this wide. DD-RSH-CAM, a hybrid whose exact exchange follows the crystal's screening in r²SCAN, puts the band edges 2.9 eV apart, by our DFT code and without spin–orbit coupling. With its edges in place of HSE06's, the same defects would give a p-type limit of 0.44 eV and an n-type limit of 1.24 eV. In our tests on four oxides and nitrides, published n-type limits lay within about 0.2 eV of DD-RSH-CAM's, and three p-type ones between the two hybrids'.", "The P₇ vacancy (5+), the P₇ vacancy (4+) and P on Li (3+) are left out, since each doesn't hold that charge here, and takes electrons from the valence band or from distant atoms. Whether a defect holds a charge was tested only in PBEsol or r²SCAN, so a state that is left out might be held with the Fermi level between r²SCAN's band edge and HSE06's."]}, "run_times": {"this_property": ["Our DFT code, r²SCAN single point (40 atoms, 3×3×3 k-mesh): 8 s on 16 vCPUs (AMD EPYC).", "Our DFT code, HSE06 single point with band energies (40 atoms, 3×3×3 k-mesh, bands at 3 k-points): 4.7 min on 32 vCPUs (AMD EPYC).", "Our DFT code, r²SCAN single point with band energies (40 atoms, 36 k-points, bands at 4 k-points): 13 s on 16 vCPUs (AMD EPYC).", "Our DFT code, r²SCAN DFPT Γ-point phonons, permittivity and Born charges with their ground state (40 atoms, 24 k-points, further k-points of its own for the field's response): 3.8 min on 16 vCPUs (AMD EPYC).", "pydefect, finite-size charge corrections, 149 runs: 2 to 3 s each on 4 vCPUs, summing to 5.4 min.", "Our DFT code, r²SCAN DFPT permittivity and Born charges with their ground state (40 atoms, 24 k-points, further k-points of its own for the field's response): 64 s on 16 vCPUs (AMD EPYC).", "Our DFT code, RPA@r²SCAN dielectric matrix at one q-point with its ground state (40 atoms, 1 k-point, 3,295 empty bands, 100 eV screening cutoff): 3.2 min on 16 vCPUs (AMD EPYC).", "Our DFT code, DD-RSH-CAM single point (40 atoms, 3×3×3 k-mesh): 3.3 min on 32 vCPUs (AMD EPYC).", "Our DFT code, DD-RSH-CAM's screened stand-in single point with band energies (40 atoms, 3×3×3 k-mesh, bands at 3 k-points): 5.1 min on 32 vCPUs (AMD EPYC).", "Its runs, timed or not, include those on the perfect crystal, and any on an element, but not those behind its hull of competing phases."]}}